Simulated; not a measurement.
{"formula": "Ca4GdO(BO3)3", "space_group": "Cm", "property": "the electronic and static permittivities, Born charges and optical vibrations at Γ", "method": {"name": "the dielectric response, starting from the crystal as relaxed in B3LYP", "program": "our DFT code", "run_in": "B3LYP", "as_run": ["Our DFT code calculated the response to a field and the vibrations at Γ by perturbation theory in B3LYP, for the relaxed crystal, in its magnetic order. The force constants come from a coarser k-mesh than usual, on which soft polar vibrations come out too soft."], "by_quantity": ["birefringence: B3LYP, of the electrons alone, at long wavelengths; in size", "refractive index: B3LYP, of the electrons alone, at long wavelengths"], "in_general": "Perturbation theory gives the electronic permittivity and, except in most magnets, the Born charges. Where it can't take the ground state's functional, another stands in. Harmonic vibrations give the ions' part. Against measurements, r²SCAN's electronic permittivity was typically 5% off (HSE06's 2%), at worst 31% high or 66% low, and the top frequency 3%. Across 120 crystals, r²SCAN's static permittivity was typically 4% off below 20, and 21% above. Our DFT code gives the electrons' response and force constants. A repeat uses VASP. Our own scripts take slopes where runs give only forces or Berry phases, impose symmetry and sum rules, find the modes, and apply Gonze and Lee's formulas."}, "notes": ["Our DFT code calculated the response to a field and the vibrations at Γ by perturbation theory in B3LYP, for the relaxed crystal, in its magnetic order. The force constants come from a coarser k-mesh than usual, on which soft polar vibrations come out too soft."], "structure": {"cell": {"a": 8.144, "b": 16.168, "c": 3.581, "beta": 101.29}, "sites": [["Ca", "4b", 0, 0.1131, 0], ["Ca", "4b", 0.1228, 0.3187, 0.3319], ["Gd", "2a", 0.3601, 0, 0.6771], ["B", "2a", 0.7346, 0, 0.3743], ["B", "4b", 0.3065, 0.1955, 0.7516], ["O", "2a", 0.1866, 0, 0.0957], ["O", "2a", 0.5615, 0, 0.2827], ["O", "4b", 0.1509, 0.1728, 0.5551], ["O", "4b", 0.3196, 0.4261, 0.4198], ["O", "4b", 0.3237, 0.2701, 0.9377], ["O", "4b", 0.4433, 0.1439, 0.7567]], "relaxed_in": "B3LYP", "starting_structure": "a measured one from the Crystallography Open Database"}, "values": {"electronic_permittivity": 2.89, "static_permittivity": 10.6, "refractive_index": 1.701, "birefringence": 0.036, "lowest_optical_vibration_at_Γ_in_cm⁻¹": 49, "highest_vibration_at_Γ_without_the_longitudinal_shift_in_cm⁻¹": 1352, "highest_vibration_at_Γ_with_the_longitudinal_shift_in_cm⁻¹": 1358}, "notes_on_the_results": {"notes": ["Electronic permittivity ε∞, with the ions held: 2.92 along b, and from 2.82 to 2.94 in the plane of a and c, with a mean of 2.89. Well below the gap and above the vibrations, the mean gives a refractive index of 1.701, and the birefringence is 0.036.", "Born charges in e, as means over directions, with their range over an element's sites: Ca +2.36 to +2.41, Gd +3.71, B +1.97 to +2.13, O −2.33 to −1.85.", "Static permittivity, with the ions free and the cell held: 12.5 along b, and from 8.79 to 10.7 in the plane of a and c, with a mean of 10.6. Of the 7.75 that the ions add to the mean, 1.26 comes from the vibration at 127 cm⁻¹ (kinetic energy 43% O, 42% Ca and 13% Gd), 0.84 from that at 303 cm⁻¹ (53% O and 39% Ca) and 0.83 from that at 226 cm⁻¹ (54% O and 37% Ca). The lowest vibration that adds 0.1 or more is at 94 cm⁻¹ (58% Gd, 22% O and 17% Ca), and adds 0.34. The polar vibrations' mean frequency, weighted by what each adds and taken over inverse squares, is 182 cm⁻¹. That leaves out those under 94 cm⁻¹, which together add only 0.09.", "Optical vibrations at Γ, without the longitudinal shift, run from 49 to 1352 cm⁻¹, and number 51. The lowest one's kinetic energy is 50% O, 30% Ca and 20% Gd, and the highest one's 71% B and 29% O. With the field that a long polar wave brings, the highest frequency in any direction is 1358 cm⁻¹."]}, "run_times": {"this_calculation": ["Our DFT code, B3LYP DFPT Γ-point phonons with their ground state (36 atoms, 9 k-points, spin-polarised): 2.9 h on 32 vCPUs (Intel Xeon).", "Our DFT code, B3LYP single point (36 atoms, 6 k-points, spin-polarised): 3.4 min on 16 vCPUs (Intel Xeon).", "Our DFT code, B3LYP DFPT permittivity and Born charges with their ground state (36 atoms, 6 k-points, spin-polarised): 22 min on 32 vCPUs (Intel Xeon).", "Together these used 107 vCPU-hours."]}}